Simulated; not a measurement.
{"formula": "Y3SbO7", "space_group": "Cmcm", "property": "core-level shift in X-ray photoemission", "of": {"line": "O 1s", "reference": "IrO₂, in space group 136"}, "method": {"name": "r²SCAN without spin–orbit coupling, with a core electron taken out of one atom in a supercell of 88 atoms, and the valence electrons relaxed (ΔSCF). Our own script subtracts the reference crystal's result", "program": "VASP 6.6.1, with our DFT code and pydefect 0.10.1 for a charged supercell's images", "known_error": "In our tests on 16 lines of oxides with a gap, 11 shifts were 0.4 to 1.5 eV above the measured ones, by 1.1 on average, and the others, which were Ti's and those of the narrow-gap Bi₂O₂Se, were up to 0.8 below them."}, "notes": ["The hole leaves the supercell charged. The screening part includes a correction of +0.50 eV for its periodic images, with the electrons' permittivity of 3.9 that our DFT code gives in r²SCAN.", "Counted from the valence band's top, as the known error's measurements of such crystals are too, a shift tells as much of that top as of the atom's charge. Counted from the Fermi level, as most spectra are, the line would lie higher by up to that top's real distance from the conduction band. The top is r²SCAN's, whose error differs between kinds of state, so a small shift between two crystals with unlike tops may be the functional's.", "The sites of O are numbered as the structure lists them, and a value without a site is the mean over its atoms.", "A positive shift is a higher binding energy than the reference's. The initial-state part is from the level's depth in the ground state, and the screening part is positive where the hole is screened less well than in the reference. Satellites, vibrations and surfaces are left out.", "The level's depth is from the crystal's own cell, and the screening part from two runs of the supercell with the same settings, with the hole and without. There the hole's atom is a species of its own, and the others may have softer PAW files.", "The reference was calculated at its measured structure.", "The remaining notes are on the crystal's structure and ground state.", "The gap in r²SCAN is typically 20 to 30% too narrow, by our tests."], "caution": "The crystal's structure or ground state is in some doubt; see the notes after the results.", "values": {"binding_energy_from_the_valence_band_top_eV": 528.25, "binding_energy_shift_eV": -1.75, "initial_state_part_eV": -3.46, "screening_part_eV": 1.71, "binding_energy_from_the_valence_band_top_by_site_eV": {"O1": 527.39, "O2": 529.24, "O3": 527.88, "O4": 528.3}, "binding_energy_shift_by_site_eV": {"O1": -2.61, "O2": -0.76, "O3": -2.12, "O4": -1.7}, "initial_state_part_by_site_eV": {"O1": -4.29, "O2": -2.54, "O3": -3.8, "O4": -3.4}, "screening_part_by_site_eV": {"O1": 1.69, "O2": 1.77, "O3": 1.68, "O4": 1.7}, "counted_from": "the valence band's top", "reference_counted_from": "the Fermi level"}, "structure": {"cell": {"a": 7.422, "b": 10.495, "c": 7.462}, "sites": [["Y", "4a", 0, 0, 0], ["Y", "8g", 0.2343, 0.2656, 0.25], ["Sb", "4b", 0, 0.5, 0], ["O", "4c", 0, 0.1376, 0.25], ["O", "4c", 0, 0.4322, 0.25], ["O", "4c", 0, 0.8703, 0.25], ["O", "16h", 0.1959, 0.3755, 0.5299]], "relaxed_in": "r²SCAN", "starting_structure": "a calculated one from the Materials Project"}, "ground_state": {"method": "r²SCAN", "program": "our DFT code", "energy_above_hull_meV_per_atom": 0, "magnetic_order": "none"}, "notes_on_the_results": {"notes": ["The remaining notes are on the crystal's structure and ground state.", "Learned potentials relaxed some other structures of this formula and put them higher, and DFT didn't calculate them, so one may still be lower."]}, "run_times": {"this_property": ["Our DFT code, r²SCAN DFPT permittivity and Born charges with their ground state (22 atoms, 36 k-points, further k-points of its own for the field's response): 16 s on 16 vCPUs (Intel Xeon).", "pydefect, image-charge correction: 2 s on 4 vCPUs (AMD EPYC).", "Its runs, timed or not, include those on its reference."]}}